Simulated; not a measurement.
{"formula": "Y2PdSb2", "space_group": "P6_3mc", "property": "optical response and colour of a metal", "method": {"name": "r²SCAN+rVV10", "program": "dft", "known_error": "In our tests on 21 metals, its reflectance near 633 nm missed the measured one by 4 percentage points in the median, but by 19 to 28 in copper, TiN and AuAl₂, and in an earlier test by 38 in VN."}, "notes": ["The spectrum is that of independent particles, without local fields or spin–orbit coupling. The free electrons' damping isn't calculated, but taken as 0.1 eV. The transitions between bands are smeared by 0.1 eV, and their lifetimes, which would smooth peaks and dips, are left out.", "A reflectance is a flat surface's at normal incidence, and the colour is that of its mirror reflection in daylight. They and ε are means over polarisations. The film is free-standing and has that mean ε, and the sunlight is AM1.5G. The sphere is far smaller than the wavelength, and a value for a range is a mean over photon energy."], "caution": "Some of these results are doubtful; see the notes after them.", "values": {"unscreened_plasma_energy_of_free_electrons_eV": null, "polarisation_of_plasmon_and_onset": "none, as they are those of the mean ε", "lowest_plasmon_eV": null, "interband_onset_eV": null, "reflectance_percent": {"450 nm": 42, "550 nm": 44, "633 nm": 49, "650 nm": 49}, "permittivity_at_633_nm": {"ε1": 7.0, "ε2": 18}, "interband_ε2": {"0.5 eV": 3.8, "0.75 eV": 4.8, "1 eV": 9.1, "1.25 eV": 21, "1.5 eV": 25, "2 eV": 18, "3 eV": 9.9, "5 eV": 9.7}, "colour_CIELAB": {"L*": 73, "a*": 1, "b*": 4, "C*": 4}, "sunlight_absorbed_by_an_opaque_piece_percent": 53, "daylight_through_a_10_nm_film_percent": 29, "width_of_hyperbolic_range_eV": 0.0, "absorption_of_a_small_sphere_in_water_um2_per_um3": {"400 to 700 nm": 15, "700 to 1350 nm": 3.1}, "mean_interband_ε2_from_800_to_2500_nm": 13}, "structure": {"cell": {"a": 4.513, "c": 14.301}, "sites": [["Y", "2b", "1/3", "2/3", 0], ["Y", "2b", "1/3", "2/3", 0.264], ["Pd", "2a", 0, 0, 0.0955], ["Sb", "2a", 0, 0, 0.3877], ["Sb", "2b", "1/3", "2/3", 0.6442]], "relaxed_in": "r²SCAN+rVV10", "starting_structure": "a calculated one, made by putting other elements into a structure from the Materials Project or the Crystallography Open Database and relaxing it with the learned potential PET-OMat"}, "ground_state": {"method": "r²SCAN+rVV10", "program": "dft", "energy_above_hull_meV_per_atom": 42, "magnetic_order": "none"}, "notes_on_the_results": {"notes": ["In this method it is a semimetal, whose few free carriers depend on how the Fermi level is smeared. Their plasma energy comes out about 0.9 eV (1.0 across c and 0.8 along c), which is too rough to count as a value, and the plasmon gets none either.", "Up to 8 eV, the mean ε₂ of the transitions between bands has a local peak of 26 at 1.4 eV. It is already over 1 at 0.3 eV, the lowest energy that is looked at, so no onset is given.", "At 633 nm, by axis, ε is 11 + 19i across c and −0.53 + 17i along c. Depending on the polarisation, it reflects 48% across c and 51% along c, a contrast of 3 points.", "The absorption of a small sphere of it in water has no strong, clear peak between 0.5 and 5 eV, but rises to 47 μm² per μm³ by 5 eV. The sphere's plasmon needs ε₁ near −3.5 and a small ε₂.", "From 1.77 eV to 2.06 eV, ε₁ is negative for one polarisation and positive for another, and that is the widest of several such stretches. But to count as hyperbolic it has to be larger in size than ε₂ in both, and no such range is 0.05 eV wide. Within that stretch it comes nearest at 2.00 eV, where ε is 9.5 + 19i across c and −0.64 + 16i along c."]}, "run_times": {"this_property": ["r²SCAN+rVV10 single point with independent-particle optics (10 atoms, 300 k-points, 170 bands, k·p interpolation between the k-points): 2.2 min on 4 vCPUs (Intel Xeon Platinum 8488C)."]}}